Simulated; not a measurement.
{"formula": "Zn4Se3S", "space_group": "R3m", "property": "quasiparticle band gap", "method": {"name": "G₀W₀ from r²SCAN, without phonons or spin–orbit coupling, but for the values that name the coupling", "program": "dft", "known_error": "In our tests on 44 semiconductors without heavy atoms, none an oxide, G₀W₀ from r²SCAN missed the measured band gap by 0.15 eV on average, and was more often too wide."}, "notes": ["For the gap with spin–orbit coupling, each band edge is moved as the coupling moves it in r²SCAN.", "The DFT code gives the quasiparticle levels, and our own scripts extrapolate them in plane waves and k-points and interpolate them onto a denser mesh of k-points."], "values": {"band_gap_eV": 2.79, "gap_type": "direct", "valence_top_at": "Γ", "conduction_bottom_at": "Γ", "least_direct_gap_eV": 2.79, "numerical_error_eV": 0.06, "quasiparticle_weight_at_valence_top": 0.79, "quasiparticle_weight_at_conduction_bottom": 0.81, "gap_between_the_same_states_in_r²SCAN_eV": 1.91, "gap_between_the_same_states_with_bare_exchange_eV": 8.6, "band_gap_with_spin_orbit_eV": 2.67, "least_direct_gap_with_spin_orbit_eV": 2.67}, "structure": {"cell": {"a": 3.957, "c": 38.791}, "sites": [["Zn", "3a", 0, 0, 0], ["Zn", "3a", 0, 0, 0.2482], ["Zn", "3a", 0, 0, 0.4966], ["Zn", "3a", 0, 0, 0.7448], ["Se", "3a", 0, 0, 0.3114], ["Se", "3a", 0, 0, 0.5598], ["Se", "3a", 0, 0, 0.8081], ["S", "3a", 0, 0, 0.0602]], "relaxed_in": "r²SCAN", "starting_structure": "a calculated one from the Alexandria database"}, "ground_state": {"method": "r²SCAN", "program": "dft", "energy_above_hull_meV_per_atom": 9, "band_gap_eV": 1.91, "magnetic_order": "none"}, "notes_on_the_results": {"notes": ["On 50 k-points, with the screening and the empty bands cut off at 100 eV, G₀W₀'s gap is an unconverged 2.75 eV. Extrapolating the mesh, from 25 and 50 points, changes that by +0.03 eV. Extrapolating the basis, by runs with harder PAW files and cutoffs of up to 260 eV on a coarser mesh, and by a remainder that is fitted to higher cutoffs in small cells, changes it by +0.01 eV. The numerical error is about ±0.06 eV, mostly from the basis."]}, "run_times": {"this_property": ["G₀W₀@r²SCAN quasiparticle energies with their ground state, 7 runs (8 atoms): from 5 s (4 k-points, 449 bands, 100 eV screening cutoff) to 32 s (50 k-points, 449 bands, 100 eV screening cutoff) on 4 vCPUs (AMD EPYC), summing to 1.8 min.", "r²SCAN single point with band energies, 2 runs (8 atoms, 64 k-points): 7 s (bands at 6 k-points) and 8 s (bands at 4 k-points) on 4 vCPUs (Intel Xeon 6975P-C).", "r²SCAN+SOC single point with band energies (8 atoms, 64 k-points, with a search for the band edges over many further k-points): 15 s on 16 vCPUs (AMD EPYC).", "Together these used 12 vCPU-minutes."]}}